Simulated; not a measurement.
{"formula": "Cu2NpIrO8", "space_group": "Cmmm", "property": "Mössbauer parameters", "of": {"nucleus": "193Ir"}, "method": {"name": "r²SCAN", "program": "dft", "known_error": "These runs use the DFT code's usual PAW data, as the ground state did."}, "notes": ["The hyperfine field rests on the calculated magnetic order, leaves out its orbital and dipolar parts, which can be as large, and isn't given as a value. It has hardly been tested at this nucleus, and may be several times off.", "Spin–orbit coupling is left out, which can move the gradients at and beside Np and Ir. In our tests it moved some heavy elements' by next to nothing, and Bi's in Bi₂Se₃ by over half.", "The gradients are those of the magnetic state, whose order, uneven filling of the orbitals or slight distortion can give a site a gradient or an asymmetry that the structure's symmetry forbids.", "The gradient at Ir depends on how its open d shell is filled, which spin–orbit coupling, left out here, can change. In our tests on four salts of Fe with nearly degenerate d orbitals, the splittings were mostly 1.6 to 3 times too large.", "The line was fitted to shifts from −2.26 to +0.26 mm/s, so one outside that range may be further off.", "The remaining notes are on the crystal's structure and ground state.", "A partly filled 5f shell has several states in r²SCAN, and a calculation can end in one that is up to 0.1 eV per atom above the lowest, with another gap and another ranking of the magnetic orders.", "The ground state's moments on neptunium are the spins alone, without the orbital moments that spin–orbit coupling brings. The real moments on neptunium, and their order, may be quite different, or they may vanish.", "r²SCAN puts the filled 5f levels of neptunium too high and the empty ones too low, so the real gap may be much wider than r²SCAN's, as it was by 1.5 to 2 eV in our tests of three dioxides.", "The ground state's two gaps alone don't show whether spin–orbit coupling has inverted the bands.", "The magnetic orders were compared without spin–orbit coupling, which is strong on Ir, and can change which is lowest.", "r²SCAN+U can choose the wrong magnetic order, or give one to a crystal that really has none.", "Where Cu is beyond divalent, the gap and the moments can be false: r²SCAN with a U gave both to LaCuO₃, whose films are paramagnetic metals (Wang et al., arXiv:2504.07369, 2025)."], "caution": "The crystal's structure or ground state is in some doubt; see the notes after the results.", "structure": {"cell": {"a": 6.376, "b": 7.243, "c": 6.149}, "sites": [["Cu", "4k", 0, 0, 0.257], ["Np", "2b", 0.5, 0, 0], ["Ir", "2c", 0.5, 0, 0.5], ["O", "4g", 0.1896, 0, 0], ["O", "4h", 0.2008, 0, 0.5], ["O", "8n", 0, 0.3209, 0.2656]], "relaxed_in": "r²SCAN+U (U = 3 eV on Cu)", "starting_structure": "a calculated one from the Alexandria database"}, "values": {"sites": {"Ir": {"isomer_shift_mm_per_s": 0.29, "quadrupole_splitting_mm_per_s": 1.23, "Vzz_1e21_V_per_m2": 7.42, "asymmetry": 0.68, "Vzz_axis": "along c", "contact_hyperfine_field_T": null}}}, "ground_state": {"method": "r²SCAN+U", "program": "dft", "energy_above_hull_meV_per_atom": 52, "magnetic_order": "antiferromagnetic", "kind_of_order_is_decided_in_this_method": false}, "notes_on_the_results": {"notes": ["The parameters are for atoms at rest. Velocities are for the γ ray of 73 keV. They are calculated without the U, on the structure and in the magnetic order that r²SCAN+U gave. The splitting has the sign of eQVzz, for the ground level's tabulated quadrupole moment Q of +751 mb (Stone, IAEA, INDC(NDS)-0833, 2021).", "At Ir the calculation gives a contact hyperfine field of size 59.8 T.", "By Löwdin's projections in the DFT code, Ir's d orbitals hold 6.64 electrons, and dxy + dx²−y² − (dxz + dyz)/2 − dz² is +0.02, with z along the axis of Vzz. These counts move charge from anions to cations, so they compare only between sites with like neighbours, and to about 0.03 electron. A positive imbalance makes Vzz more positive, but uneven p orbitals, which aren't counted, often outweigh it.", "The isomer shift is against Ir metal, from the density at the nucleus by a straight line that is fitted to the measured shifts of 7 sites. So few sites make the known error itself unsure, and five of them are complex ions, which we calculated in salts of our own choice.", "The remaining notes are on the crystal's structure and ground state.", "Started from a learned potential's guess instead, DFT relaxes the crystal into another form, with space group P-1 and 11.37 Å³ per atom, which is 9 meV per atom lower, and which the energy above the hull doesn't count.", "The electrons with a U may settle in several states, and this is the lowest that a search found in this cell."]}, "run_times": {"this_property": ["r²SCAN single point with electric field gradients (24 atoms, 672 k-points, spin-polarised): 3.2 min on 16 vCPUs (Intel Xeon).", "r²SCAN single point with electric field gradients on a coarser k-mesh as a check (24 atoms, 300 k-points, spin-polarised): 79 s on 16 vCPUs (Intel Xeon).", "r²SCAN single point (24 atoms, 36 k-points, spin-polarised): 82 s on 4 vCPUs (Intel Xeon).", "r²SCAN single point, 2 runs (24 atoms, 300 k-points, spin-polarised): 93 s to 2.1 min each on 16 vCPUs (Intel Xeon).", "Together these used 2.3 vCPU-hours."]}}